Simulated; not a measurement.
{"material": "amorphous Si₅₀As₂₀Te₃₀", "nominal_atomic_percent": {"As": 20.0, "Si": 50.0, "Te": 30.0}, "how_its_cells_were_made": "A learned potential (a NEP) cooled 6 melts of about 100 atoms (starting temperature 1200 K) at 0.7 K/ps, under 0.3 GPa, and another, PET-MAD, annealed them. VASP, in r²SCAN+rVV10 without spin, then relaxed each glass's atoms and volume at 0 K. The melts were cooled under a load, which was chosen to bring six trial glasses near their measured densities. So fast a quench leaves more disorder than a real glass has, and the composition may really crystallise or unmix.", "cell": "Number 5 of 6. One cell's values scatter about the glass's.", "atoms_in_the_cell": {"As": 20, "Si": 50, "Te": 30}, "structure": {"method": "A learned potential's quench, last relaxed in r²SCAN+rVV10 by our DFT code.", "cubic_cell_side_angstrom": 14.186, "positions_angstrom": {"As": [[13.13, 3.2, 12.96], [2.86, 4.48, 12.02], [8.89, 11.01, 9.53], [4.76, 11.5, 9.46], [6.48, 12.69, 12.1], [2.49, 11.22, 10.45], [1.92, 3.0, 1.08], [5.35, 8.52, 4.32], [2.48, 4.74, 2.76], [10.3, 5.05, 11.23], [9.0, 8.46, 2.97], [8.63, 1.3, 3.19], [4.49, 7.49, 7.66], [3.66, 0.67, 12.99], [3.56, 7.09, 5.41], [7.68, 0.56, 8.78], [1.66, 13.45, 9.6], [14.04, 8.54, 5.38], [7.34, 9.47, 10.73], [2.99, 10.39, 3.19]], "Si": [[5.6, 0.64, 11.63], [1.08, 3.8, 8.63], [3.72, 2.97, 13.67], [13.71, 9.73, 12.81], [3.4, 12.73, 4.0], [3.7, 13.4, 8.36], [12.15, 11.81, 3.17], [10.24, 5.63, 13.55], [1.5, 9.9, 8.69], [10.35, 10.11, 13.48], [0.9, 6.13, 8.61], [2.5, 10.6, 6.71], [5.35, 7.26, 2.27], [10.12, 11.83, 4.28], [5.65, 4.1, 0.32], [7.58, 2.8, 0.06], [12.62, 4.5, 10.97], [5.33, 0.72, 9.26], [13.54, 13.41, 4.18], [2.05, 0.91, 11.26], [4.84, 4.98, 2.35], [7.67, 13.49, 6.71], [7.51, 0.72, 1.13], [13.19, 9.86, 2.3], [13.7, 6.54, 10.43], [8.88, 11.35, 0.63], [2.56, 12.86, 6.25], [2.53, 2.97, 10.26], [1.51, 6.76, 1.81], [13.96, 7.77, 3.17], [8.18, 13.09, 10.47], [2.16, 9.05, 5.03], [1.06, 11.01, 1.89], [13.9, 6.46, 6.6], [12.19, 9.1, 0.32], [2.5, 7.79, 8.96], [8.26, 6.93, 13.65], [9.04, 8.61, 12.22], [0.28, 6.38, 14.01], [10.09, 7.36, 10.55], [0.63, 7.76, 12.1], [8.57, 10.8, 2.9], [8.16, 13.28, 13.73], [8.06, 11.22, 7.25], [12.08, 7.84, 9.35], [6.37, 1.65, 3.81], [7.35, 8.04, 1.3], [9.18, 13.9, 4.91], [12.16, 6.72, 0.36], [0.98, 4.23, 13.45]], "Te": [[1.44, 11.21, 13.61], [1.27, 13.56, 2.5], [7.69, 7.55, 5.04], [6.62, 11.75, 4.08], [2.13, 3.25, 6.42], [5.55, 0.47, 5.89], [3.09, 8.03, 11.41], [5.05, 0.73, 1.86], [5.04, 10.13, 7.19], [7.97, 7.41, 9.16], [12.43, 1.44, 3.76], [11.86, 11.07, 11.64], [13.96, 0.81, 12.37], [6.09, 5.97, 12.77], [5.89, 4.03, 4.45], [4.63, 3.11, 8.79], [11.54, 12.91, 1.03], [14.02, 4.33, 5.24], [10.29, 10.49, 6.36], [7.19, 2.6, 11.72], [9.92, 14.07, 12.09], [3.43, 8.11, 0.84], [0.07, 13.35, 6.62], [12.09, 6.06, 2.81], [12.87, 3.03, 8.93], [10.89, 1.25, 6.03], [9.87, 3.58, 0.81], [6.52, 10.11, 0.13], [13.18, 10.1, 8.62], [11.44, 6.64, 7.23]]}}, "density": {"method": "The volume that VASP's r²SCAN+rVV10 gave after the learned potential's quench.", "known_error": "It was about 4% under the measured density in 32 chalcogenide glasses and films.", "g_per_cm3": 3.91}, "thermal_conductivity": {"method": "Calculated by the harmonic theory of Allen and Feldman, in r²SCAN+rVV10 without spin, by our plane-wave PAW DFT code. That relaxed the cell's atoms again at its volume, to 0.003 eV/Å, and found its force constants by perturbation theory, at 300 eV and Γ. They were interpolated to 4×4×4 wavevectors. The long-ranged forces of the Born charges are left out in this cell, where the filled and empty levels at that k-point, which may be a defect's, lie within 0.5 eV, and the levels there are smeared by 0.05 eV. A mode's diffusivity sums its couplings to the others by the heat flux, and we gave that sum's delta function a Gaussian's standard deviation of 0.59 meV, which is four spacings of the lower half of the modes. The modes have Bose–Einstein statistics, and the structure is frozen at every temperature. Anharmonicity, the long free paths of sound waves, any electrons' heat and a film's interfaces are left out.", "known_error": "It usually reads low, and it failed its check on changes. For about 35 chalcogenide glasses and films at room temperature, it gave a median of about 0.75 of the measured value, and 0.6 to 1.15 for eight in ten. Most bulk selenides read about 0.7, as did Ge₂Sb₂Te₅, the best-measured film, while one laboratory's films and two Te-rich glasses mostly read high. It followed the changes among bulk Ge–Ga–Se glasses, but among like tellurides it did worse than assuming none. Other temperatures are unchecked, and many such glasses soften or crystallise below 600 K.", "at_300_k_w_per_m_k": 0.165, "along_x_y_and_z_at_300_k_w_per_m_k": [0.154, 0.161, 0.18], "by_temperature_w_per_m_k": {"100 K": 0.137, "150 K": 0.151, "200 K": 0.158, "250 K": 0.163, "300 K": 0.165, "400 K": 0.168, "500 K": 0.169, "600 K": 0.17}}, "run_times": ["r²SCAN+rVV10 relaxation, perturbation theory and Allen–Feldman sums in our DFT code (100 atoms): 663 s on 16 vCPUs (AMD EPYC)."]}